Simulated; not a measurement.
{"title": "H₂O breaking the Si–Si back bond of (*Si)₂SiCl₂, on Si(100)-(2×1), with one Cl on each dimer atom (after 1 Cl₂)", "sort": "cleavage of a back bond", "process": "chemical etching, by neutral molecules or atoms in a vacuum, with no ions, light or solvent", "equation": "(*Si)₂SiCl₂ + H₂O(g) → (*Si)SiCl₂(OH) + *SiH", "notation": "A star marks an atom that is bound to the rest of the solid, a dot a dangling bond, and (g) one molecule or atom in the gas.", "surface": "Si(100)-(2×1), with one Cl on each dimer atom. The surface had already been through (*Si)₂(*SiCl)SiCl + Cl₂(g) → (*Si)₂SiCl₂ + *SiCl₂. Each earlier step gave the lowest such product that a search found, whatever its barrier.", "molecules": ["H₂O, water"], "series": [{"series": "A molecule breaks one of a surface atom's bonds (the proton's relay: none; the surface: Si(100)-(2×1), with one Cl on each dimer atom; the site: 1; the bond: to *Si (a back bond); the atom's end groups: Cl₂; the atom's bonds to the solid: 2; the earlier steps: 1 × Cl₂)", "what_changes": "the etchant", "here": "H₂O"}, {"series": "A molecule breaks one of a surface atom's bonds (the etchant: H₂O; the proton's relay: none; the atom's end groups: Cl₂; the atom's bonds to the solid: 2; the earlier steps: 1 × Cl₂; the kind of bond: one to the solid)", "what_changes": "the surface and its site", "here": "Si(100)-(2×1), with one Cl on each dimer atom; site 1; (*Si)₂SiCl₂; bond to *Si (a back bond)"}, {"series": "A molecule breaks one of a surface atom's bonds (the etchant: H₂O; the proton's relay: none; the surface: Si(100)-(2×1), with one Cl on each dimer atom; the site: 1; the atom's end groups at first: Cl; the kind of bond: one to the solid; the earlier steps' gas: Cl₂)", "what_changes": "the number of earlier steps on that atom", "here": "1, (*Si)₂SiCl₂, bond to *Si (a back bond)"}, {"series": "A molecule breaks one of a surface atom's bonds (the etchant: H₂O; the proton's relay: none; the surface: Si(100)-(2×1), with one X on each dimer atom; the site: 1; the bond: to *Si (a back bond); the atom's end groups: X₂; the atom's bonds to the solid: 2; the earlier steps: 1 × X₂)", "what_changes": "the halogen X", "here": "Cl"}], "method": {"slab": "The slab was cut from the bulk crystal, with 7 atomic layers and an H-capped back. The lowest 2 layers and their H are held. For this record DFT relaxed all but the 32 held atoms of the slab's 82 (Si₅₆H₁₆Cl₁₀), in a periodic cell of 10.87 by 10.87 Å at 90° (1.18 nm²) that is 25 Å high. The cell's sides and the held atoms' places were set beforehand, with our DFT code, another plane-wave PAW code.", "dft": "Plane-wave PAW DFT in VASP 6.6.1, with a cutoff of 500 eV, a 2×2 mesh of k-points shifted from Γ by 0.5 and 0.5 of a step, Gaussian smearing of 0.01 eV and a dipole correction. Each gas is one molecule in a box, at the same cutoff. The PAW datasets are VASP's Cl_h, H_GW, O_GW_new and Si, whose projectors are applied in real space on slabs. Structures were converged on r²SCAN+rVV10's own forces, to 0.03 eV/Å unless a doubt says otherwise, by our optimiser, in which a learned potential only chooses the next point. A few later relaxations took BFGS steps instead. Each energy is then a single point from a fresh start, with its total moment held at a whole number. Where a closed shell on a slab had orbitals that polarise easily, or a narrow gap, a start with opposed moments was tried too, and a triplet if that won, if the gap was narrow or, in r²SCAN+rVV10, if one atom had filled and empty levels close together. A molecule with a small gap was tried at other total moments. Other methods began from r²SCAN+rVV10's moments, and on a slab kept an open shell's total. The lowest state is given, and that search can miss a lower one. The values in HSE06-D3(BJ), rev-vdW-DF2 and RPBE are such single points on r²SCAN+rVV10's structures, and not those methods' own minima or saddles. RPBE has no dispersion term, so can put a state that dispersion binds, as it does a large adsorbed molecule, far too high. Short launches in RPBE start each run, seed its spins, and print the charges of r²SCAN+rVV10's orbitals, which they then hold still. Their energies and forces, of which VASP can warn, aren't used. HSE06's exact exchange is on VASP's coarser grid (PRECFOCK = Fast), which by an estimate puts about 1% of such cases off by 0.02 to 0.05 eV, or over 10% of a small value.", "search": "Paths were searched with the potential PET-MAD (PET-MAD-S 1.6, learned from r²SCAN without spin), with D3(BJ) added. From 2 choices of reacting atoms it relaxed 105 poses with the bonds half made, tried to climb from 11 of them to saddles, and drove the bonds from 10 other starts, and found 16 paths, repeats included. 3 of the lowest paths were then tried in DFT. The record gives one that runs downhill from the gas if there is one, and otherwise the lowest, preferring those without side reactions. Each saddle has a negative curvature in DFT, and was followed down on both sides. A lower path, or another reaction altogether, may exist. Any barrier between the gas and the path's start wasn't searched for in DFT. Beside those counts, a second search from 28 new starts, with another learned potential, offered DFT two further paths. The lowest product was also sought by a second search, from new starts. DFT also relaxed an adsorbed form that an earlier search had met on this surface, for this step or another. That gave the adsorbed complex.", "clusters": "A value “on a cluster” is the slab's in HSE06-D3(BJ), plus the named method's less HSE06-D3(BJ)'s on H14Cl2OSi6, which is cut from each structure around the reacting atoms, with H on its 12 cut bonds. A gas is its own cluster. Those runs are PySCF's, all-electron and scalar-relativistic (X2C), with density fitting and no counterpoise correction. The functionals are in x2c-TZVPPall with added diffuse functions, and the VV10 and rVV10 terms are evaluated on densities that were converged without them. CCSD(T) is on restricted Hartree–Fock orbitals in x2c-TZVPPall, with a frozen core, and without the empty natural orbitals that MP2 and HSE06 hardly fill. MP2 adds those orbitals and the step to x2c-QZVPPall with diffuse functions, without extrapolating. Whatever the cluster leaves out, such as most of a molecule's binding by dispersion, stays the hybrid's. As a test of the cut, the change from r²SCAN+rVV10 to HSE06-D3(BJ) in the barrier differs by 0.12 eV between cluster and slab, or 28% of that value. In six steps of deposition, ωB97M-V's values on a cluster lay a mean 0.07 eV (6%) from its values on the whole slab in our DFT code, mostly binding more, and 0.19 eV (25%) for one adsorption.", "zero_point_terms": "They are harmonic, from the vibrations of 11 atoms at and around the reacting bonds, with all the others held. DFT's are from central differences of 0.03 Å, which soften the turning of an X–H, so that a free H₂'s or HF's reads up to about 200i cm⁻¹. "}, "known_errors": ["Where 17 saddles from the same search were set against experiments, mostly for small molecules on silicon and metals, r²SCAN+rVV10's energy from the gas was off by 0.38 eV on average (70% of their mean size), and too low in 16. Against seven measured activation energies of eliminations from silanes, halodisilanes and germanes in the gas, r²SCAN+rVV10 with zero-point terms was off by 0.18 eV on average (8%), and missed our mark on the changes between like reactions (0.28 eV off, or about 100% of their mean size). On those molecules ωB97M-V (7%) and CCSD(T) (5%) met our marks. The highest step of one atom's removal didn't predict the measured activation energies of eight whole etches of Si and SiO₂, and missed our mark. Three of those, all by halogens or their atoms, had a stage for which no path to a stable product was found, and the other five were off by 0.8 eV on average (about 80%). These checks, and any counts of repeated searches, are from calculations in our DFT code, another code. The quickest 26 of 28 steps that were searched afresh in both codes had the same sort of outcome, though in one a search found only a part of the path. Their r²SCAN+rVV10 barriers and other energies differed by a mean 0.018 eV (under 2%), and by at most 0.05 eV but for two reaction energies (0.13 and 0.28 eV), whose searches probably found different products. The other 2 weren't compared.", "In a random 44 steps with a whole barrier, a harder search from another seed moved that by a mean 0.04 eV (3%), and lowered no highest saddle by over 0.05 eV, but in two it found only a barrier 0.3 or 0.5 eV (5 or 48%) higher. Of eight with a partial or stray path, it lowered one by 1.05 eV (75% of those barriers' mean). Of 11 with no barrier, it gave a saddle in one. ", "Energies are electronic ones, extrapolated to no smearing, with no zero-point, thermal or entropy terms and no spin–orbit coupling. They hold for this slab and coverage, and the slab's size wasn't varied for this case.", "A surface that earlier steps prepared may not be in its lowest form. "], "doubts": ["Some of these results are doubtful; see the notes after them."], "reacting_bonds": {"mechanism_searched": "The reacting Si atom gains OH, and the Si atom from which it parts gains H.", "site_and_mechanism": "directly", "bonds_to_form": ["Si49–O83", "Si48–H84"], "bonds_to_break": ["O83–H84", "Si49–Si48"]}, "outcome": "One saddle was found on the path.", "values": [{"quantity": "barrier", "definition": "The energy of the saddle less that of the adsorbed complex. The path itself starts 0.18 eV above the latter, and no barrier between those two was calculated.", "eV": {"r²SCAN+rVV10": 0.42, "CCSD(T) on a cluster": 0.39, "HSE06-D3(BJ)": 0.34, "rev-vdW-DF2": 0.37, "RPBE": 0.31, "ωB97M-V on a cluster": 0.37}, "agreement": "The slab's 3 methods with dispersion span 0.08 eV, or 19% of r²SCAN+rVV10's value.", "zero_point_term_to_add_eV": {"r²SCAN+rVV10": -0.01}}, {"quantity": "saddle's energy from the gas", "definition": "The energy of the saddle less that of the reactants apart. It's negative where the saddle lies below the gas's level.", "eV": {"r²SCAN+rVV10": 0.1, "CCSD(T) on a cluster": 0.31, "HSE06-D3(BJ)": 0.16, "rev-vdW-DF2": 0.1, "RPBE": 0.73, "ωB97M-V on a cluster": 0.17}, "agreement": "The slab's 3 methods with dispersion agree on the sign, and span 0.06 eV. RPBE, without dispersion, has the same sign as r²SCAN+rVV10.", "zero_point_term_to_add_eV": {"r²SCAN+rVV10": 0.08}}, {"quantity": "reverse barrier", "definition": "The energy of the saddle less that of the path's end.", "eV": {"r²SCAN+rVV10": 1.72, "CCSD(T) on a cluster": 1.89, "HSE06-D3(BJ)": 1.58, "rev-vdW-DF2": 1.48, "RPBE": 1.63, "ωB97M-V on a cluster": 1.83}, "agreement": "The slab's 3 methods with dispersion span 0.24 eV, or 14% of r²SCAN+rVV10's value.", "zero_point_term_to_add_eV": {"r²SCAN+rVV10": 0.05}}, {"quantity": "largest rise", "definition": "Each method's own largest rise from one state to a later one, between the reactants and the products, among the states that it calculated. In r²SCAN+rVV10 it's from the adsorbed complex to the saddle.", "eV": {"r²SCAN+rVV10": 0.42, "CCSD(T) on a cluster": 0.39, "HSE06-D3(BJ)": 0.34, "rev-vdW-DF2": 0.37, "RPBE": 0.73, "ωB97M-V on a cluster": 0.37}, "agreement": "The slab's 3 methods with dispersion span 0.08 eV, or 19% of r²SCAN+rVV10's value.", "zero_point_term_to_add_eV": {"r²SCAN+rVV10": -0.01}}, {"quantity": "adsorption energy", "definition": "The energy of the adsorbed complex less that of the reactants apart. It's negative where the gas binds, before it reacts. Only places near the reacting sites were searched.", "eV": {"r²SCAN+rVV10": -0.32, "CCSD(T) on a cluster": -0.08, "HSE06-D3(BJ)": -0.17, "rev-vdW-DF2": -0.27, "RPBE": 0.42, "ωB97M-V on a cluster": -0.2}, "agreement": "The slab's 3 methods with dispersion agree on the sign, and span 0.15 eV, or 47% of r²SCAN+rVV10's value. RPBE, without dispersion, has the opposite sign to r²SCAN+rVV10.", "zero_point_term_to_add_eV": {"r²SCAN+rVV10": 0.09}}, {"quantity": "reaction energy", "definition": "The energy of the path's end less that of the reactants apart. It's negative where the step releases energy. The product is the minimum in which this path ends, and may not be the lowest.", "eV": {"r²SCAN+rVV10": -1.63, "CCSD(T) on a cluster": -1.57, "HSE06-D3(BJ)": -1.42, "rev-vdW-DF2": -1.38, "RPBE": -0.9, "ωB97M-V on a cluster": -1.66}, "agreement": "The slab's 3 methods with dispersion agree on the sign, and span 0.25 eV, or 15% of r²SCAN+rVV10's value. RPBE, without dispersion, has the same sign as r²SCAN+rVV10.", "zero_point_term_to_add_eV": {"r²SCAN+rVV10": 0.03}}, {"quantity": "reaction energy to the lowest product found", "definition": "The same equation's energy, to the lowest product found, which was built from another form of it by exchanging the places of unlike groups on one or two atoms, and relaxed by DFT. No path to that product was calculated. This case's series take this value. Its route or site: directly. In it Si48 is bonded to H84, Si36, Si33 and Si56; Si49 is bonded to O83, Cl81, Cl73 and Si41; O83 is bonded to H85 and Si49; H84 is bonded to Si48.", "eV": {"r²SCAN+rVV10": -1.84, "HSE06-D3(BJ)": -1.61, "rev-vdW-DF2": -1.56, "RPBE": -1.06}, "agreement": "The slab's 3 methods with dispersion agree on the sign, and span 0.28 eV, or 15% of r²SCAN+rVV10's value. RPBE, without dispersion, has the same sign as r²SCAN+rVV10."}], "rate_constants": {"about": "log₁₀ of rates in s⁻¹ over one saddle at one site, by harmonic transition-state theory. Each takes its method's energies, and r²SCAN+rVV10's quantum vibrations of the atoms that the zero-point terms cover, with those under 50 cm⁻¹ raised to that. The spread is that of the methods with dispersion. It isn't the whole error, since tunnelling, other paths, anharmonic motion and the other atoms' entropy are left out. None is given where a barrier is too low for the theory, or from a molecule that the method binds by under 3kT. They haven't been checked against measurements, and aren't rates of growth or etching.", "tables": [{"of": "From the gas over the saddle. It's for a free site and an ideal gas at 1 Torr, and holds while adsorbed molecules mostly desorb again. None is given where they would mostly fill the site.", "rates": [{"celsius": 25, "log10_per_second": {"r²SCAN+rVV10": -1.0, "CCSD(T) on a cluster": -4.7, "HSE06-D3(BJ)": -2.2, "rev-vdW-DF2": -1.1, "RPBE": -11.8, "ωB97M-V on a cluster": -2.3}, "spread_in_decades": 3.7}, {"celsius": 250, "log10_per_second": {"r²SCAN+rVV10": -0.1, "CCSD(T) on a cluster": -2.2, "HSE06-D3(BJ)": -0.7, "rev-vdW-DF2": -0.1, "RPBE": -6.2, "ωB97M-V on a cluster": -0.8}, "spread_in_decades": 2.1}, {"celsius": 600, "log10_per_second": {"r²SCAN+rVV10": 0.5, "CCSD(T) on a cluster": -0.7, "HSE06-D3(BJ)": 0.1, "rev-vdW-DF2": 0.5, "RPBE": -3.1, "ωB97M-V on a cluster": 0.1}, "spread_in_decades": 1.2}]}, {"of": "From the adsorbed complex over the saddle. The molecule can desorb instead, so this doesn't rank gases by how readily they react.", "rates": [{"celsius": 25, "log10_per_second": {"r²SCAN+rVV10": 5.6, "CCSD(T) on a cluster": null, "HSE06-D3(BJ)": 7.0, "rev-vdW-DF2": 6.4, "RPBE": null, "ωB97M-V on a cluster": 6.4}}, {"celsius": 250, "log10_per_second": {"r²SCAN+rVV10": 8.6, "CCSD(T) on a cluster": null, "HSE06-D3(BJ)": null, "rev-vdW-DF2": 9.1, "RPBE": null, "ωB97M-V on a cluster": null}}, {"celsius": 600, "log10_per_second": {"r²SCAN+rVV10": 10.2, "CCSD(T) on a cluster": null, "HSE06-D3(BJ)": null, "rev-vdW-DF2": null, "RPBE": null, "ωB97M-V on a cluster": null}}]}, {"of": "Backwards from the path's end over the saddle.", "rates": [{"celsius": 25, "log10_per_second": {"r²SCAN+rVV10": -17.8, "CCSD(T) on a cluster": -20.5, "HSE06-D3(BJ)": -15.4, "rev-vdW-DF2": -13.7, "RPBE": -16.2, "ωB97M-V on a cluster": -19.5}, "spread_in_decades": 6.8}, {"celsius": 250, "log10_per_second": {"r²SCAN+rVV10": -4.8, "CCSD(T) on a cluster": -6.4, "HSE06-D3(BJ)": -3.5, "rev-vdW-DF2": -2.5, "RPBE": -4.0, "ωB97M-V on a cluster": -5.8}, "spread_in_decades": 3.9}, {"celsius": 600, "log10_per_second": {"r²SCAN+rVV10": 2.0, "CCSD(T) on a cluster": 1.1, "HSE06-D3(BJ)": 2.8, "rev-vdW-DF2": 3.4, "RPBE": 2.5, "ωB97M-V on a cluster": 1.4}, "spread_in_decades": 2.3}]}]}, "states": {"about": "All of these are r²SCAN+rVV10's, unless a key names another method. An atom's number is its place in the cell, and a bonded neighbour is any atom within about 1.3 times the sum of the covalent radii, which at a saddle can be a mere contact. Energies count from the surface before the step, with any arriving gas far away. An imaginary wavenumber is from DFT's curvature along a direction that the optimiser's model gave, so its size is roughly a lower limit. Stiff vibrations are the harmonic ones above 1300 cm⁻¹, of the atoms around the reacting bonds alone. A slab's gap and edges are those of the whole thin slab at its k-points, surface states and underside included, so they aren't the material's own. Those points omit Γ, so they can overstate even the slab's gap, and serve only to compare states. Where a molecule has no bound empty level, its LUMO is a state of its box. The dipole is the whole cell's, and is positive where its positive end is on top. Bader's charges are left out where their basins were doubtful, and on a slab with covalent bonds between like atoms, where their signs can mislead. Hirshfeld's are on another scale, and are usually several times smaller. ", "in_order": [{"state": "the surface before the step", "is": "a minimum", "lengths_Å": {"Si49–Si48": 2.41}, "bonded_neighbours_Å": {"Si48": "Si36 2.34, Si56 2.37, Si49 2.41, Si33 2.43", "Si49": "Cl73 2.04, Cl81 2.11, Si41 2.33, Si48 2.41"}, "hirshfeld_charges_e": {"Si48": -0.01, "Si49": 0.18}, "gap_eV": {"r²SCAN+rVV10": 1.62, "HSE06-D3(BJ)": 2.06}, "band_edges_from_the_vacuum_eV": {"r²SCAN+rVV10": {"highest_filled": -6.17, "lowest_empty": -4.55}, "HSE06-D3(BJ)": {"highest_filled": -6.5, "lowest_empty": -4.43}}, "dipole_e_Å": -0.62}, {"state": "the arriving gas", "is": "a molecule of H₂O", "lengths_Å": {"O83–H84": 0.96}, "stiff_vibrations_per_cm": [1629, 3778, 3882], "bonded_neighbours_Å": {"O83": "H84 0.96, H85 0.96", "H84": "O83 0.96"}, "hirshfeld_charges_e": {"O83": -0.31, "H84": 0.15}, "homo_lumo_gap_eV": {"r²SCAN+rVV10": 7.19, "HSE06-D3(BJ)": 7.95}}, {"state": "the adsorbed complex", "is": "a minimum off the path, the lowest that was found with the gas whole, which may lie at another site", "energy_eV": -0.32, "lengths_Å": {"O83–H84": 0.99, "O83–Si49": 1.91, "H85–Cl78": 1.98}, "stiff_vibrations_per_cm": [1554, 3134, 3288], "bonded_neighbours_Å": {"Si49": "O83 1.91, Cl81 2.12, Cl73 2.13, Si48 2.41, Si41 2.57", "Cl78": "Si54 2.10", "O83": "H84 0.99, H85 1.00, Si49 1.91", "H84": "O83 0.99", "H85": "O83 1.00"}, "hirshfeld_charges_e": {"Si49": 0.24, "Cl78": -0.05, "O83": -0.16, "H84": 0.12, "H85": 0.11}, "gap_eV": {"r²SCAN+rVV10": 1.4, "HSE06-D3(BJ)": 1.82}, "dipole_e_Å": -0.48}, {"state": "the path's start", "is": "a minimum", "energy_eV": -0.14, "lengths_Å": {"Si49–O83": 2.03, "Si48–H84": 3.0, "O83–H84": 0.98, "Si49–Si48": 2.56}}, {"state": "the saddle", "is": "a saddle", "energy_eV": 0.1, "lengths_Å": {"Si49–O83": 1.83, "Si48–H84": 2.89, "O83–H84": 1.0, "Si49–Si48": 3.2}, "angles_deg": {"H84–O83–Si49": 123, "Si48–Si49–O83": 75, "O83–H84–Si48": 102, "Si49–Si48–H84": 49}, "stiff_vibrations_per_cm": [1583, 3076, 3154], "bonded_neighbours_Å": {"Si48": "Si56 2.34, Si33 2.35, Si36 2.37", "Si49": "O83 1.83, Cl81 2.07, Cl73 2.08, Si41 2.37", "O83": "H84 1.00, H85 1.00, Si49 1.83", "H84": "O83 1.00"}, "hirshfeld_charges_e": {"Si48": -0.11, "Si49": 0.27, "O83": -0.15, "H84": 0.12}, "gap_eV": {"r²SCAN+rVV10": 1.11, "HSE06-D3(BJ)": 1.5}, "dipole_e_Å": -0.36}, {"state": "the path's end", "is": "a minimum", "energy_eV": -1.63, "lengths_Å": {"Si49–O83": 1.63, "Si48–H84": 1.48, "O83–H84": 2.33, "Si49–Si48": 3.94}, "stiff_vibrations_per_cm": [2210, 3642], "bonded_neighbours_Å": {"Si48": "H84 1.48, Si33 2.32, Si36 2.32, Si56 2.33", "Si49": "O83 1.63, Cl81 2.05, Cl73 2.06, Si41 2.39", "O83": "H85 0.97, Si49 1.63", "H84": "Si48 1.48"}, "hirshfeld_charges_e": {"Si48": 0.04, "Si49": 0.3, "O83": -0.28, "H84": -0.09}, "gap_eV": {"r²SCAN+rVV10": 1.66, "HSE06-D3(BJ)": 2.11}, "dipole_e_Å": -0.56}]}, "structures": {"about": "Positions in Å of the reacting groups and the atoms that hold them, with the vacuum along +z. The minima and saddles are r²SCAN+rVV10's. The slab is periodic in its plane, so two bonded atoms may be printed a cell apart.", "the path's start": "Si33 0.04 5.40 12.49; Si36 2.77 2.78 12.37; Si41 4.18 6.83 13.66; Si48 1.55 4.16 13.90; Si49 2.90 5.78 15.35; Si56 0.55 2.24 14.89; Cl73 2.43 7.75 15.94; Cl81 4.51 5.55 16.69; O83 1.60 5.32 16.84; H84 1.15 4.44 16.86; H85 0.92 6.01 16.94", "the saddle": "Si33 0.02 5.37 12.42; Si36 2.72 2.80 12.31; Si41 4.22 6.84 13.84; Si48 1.58 4.26 13.79; Si49 3.14 6.17 15.83; Si56 0.57 2.38 14.77; Cl73 2.68 8.15 16.25; Cl81 4.50 5.86 17.36; O83 1.64 5.61 16.74; H84 1.24 4.71 16.62; H85 0.92 6.30 16.77", "the path's end": "Si33 -0.02 5.45 12.35; Si36 2.72 2.68 12.15; Si41 4.20 6.85 14.00; Si48 1.43 4.05 13.51; Si49 3.03 6.58 16.07; Si56 0.53 2.39 14.86; Cl73 2.85 8.61 16.37; Cl81 3.85 6.08 17.89; O83 1.56 5.91 15.92; H84 2.51 4.91 14.03; H85 0.89 6.19 16.55"}, "notes_on_the_results": {"doubts": ["The layer is crowded, with a Cl of the reacting atom 2.93 Å from another atom's, and the energies include that strain or its relief."]}, "run_times": ["search for the lowest product with the learned potential PET-MAD and D3(BJ), 2 runs (82 to 85 atoms): 278 to 320 s each on 16 vCPUs (AMD EPYC).", "relaxations with the learned potential PET-MAD and D3(BJ) (82 atoms): 131 s on 8 vCPUs (AMD EPYC).", "search for the step's paths with the learned potential PET-MAD and D3(BJ) (85 atoms): 2,336 s on 16 vCPUs (AMD EPYC).", "starts for a second search with the learned potential PET-MAD and D3(BJ) (85 atoms): 155 s on 8 vCPUs (Intel Xeon).", "searches for saddles and their ends with a learned potential, and not DFT (85 atoms): 131 s on one shared H100.", "single points on a second search's paths with the learned potential PET-MAD and D3(BJ) (85 atoms): 200 s on 4 vCPUs (AMD EPYC).", "first guesses at the step's saddles with the learned potential PET-MAD and D3(BJ) (85 atoms): 272 s on 16 vCPUs (AMD EPYC).", "relaxations with a learned potential, and not DFT (85 atoms): 14 s on one shared H100.", "checks of the proposed structures with the learned potential PET-MAD and D3(BJ) (85 atoms): 17 s on 8 vCPUs (AMD EPYC).", "single points of a molecule or a capped cluster in HSE06-D3(BJ), ωB97M-V, r²SCAN+rVV10, in a triple-zeta basis, in PySCF, 5 runs (3 to 23 atoms): 12 to 231 s each on 8 vCPUs (AMD EPYC, Intel Xeon).", "CCSD(T) of a molecule or a capped cluster in a triple-zeta basis, with MP2 in a quadruple-zeta one, in PySCF, 4 runs (20 to 23 atoms): 521 to 1,542 s each on 16 vCPUs (AMD EPYC, Intel Xeon).", "CCSD(T) of a molecule or a capped cluster in a triple-zeta basis, with MP2 in a quadruple-zeta one, in PySCF (3 atoms): 6 s on 8 vCPUs (AMD EPYC)."]}